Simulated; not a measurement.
{"formula": "Al4CO4", "space_group": "Cmc2_1", "property": "thermal expansion", "method": {"name": "the quasi-harmonic approximation to first order (Grüneisen's relation), by finite displacements in r²SCAN", "program": "The DFT code for the forces and stresses, with our own scripts for the phonons and their sums", "known_error": "In our test of r²SCAN on 31 insulators without moments, mostly simple and all bonded in three dimensions, the mean coefficient near 300 K was typically 9% from the measured one, and nine in ten were within 20%, while the seven whose axes were compared, all uniaxial, were typically 1 × 10⁻⁶/K off along an axis and 4 at worst, which a crystal that expands more may exceed."}, "notes": ["The phonons are frozen waves at 2 special wavevectors, in supercells of up to 72 atoms, with the crystal pulled and pushed by up to 0.8%.", "The modes and the stiffness are kept as at 0 K, so above 300 K a real crystal's coefficient usually rises further than these do.", "The full quasi-harmonic approximation, which lets the crystal soften as it swells and here, as a simplification, takes each frequency as a straight line in the strain, tends to overshoot in insulators.", "The listed modes are at the volume of 0 K, and their Grüneisen parameters are for pressure from all sides. A single mode's is less sure than a group's, above all at a low frequency.", "Left out are defects, melting and other changes of phase, and any anharmonicity beyond the modes' shift with strain.", "A mean coefficient is over the directions, and at one temperature unless a range is named. The bulk moduli are Reuss's bound. Those at 0 and 300 K are the static lattice's at those temperatures' volumes, so they have only the softening that comes from swelling. The modes are grouped by frequency, and their Grüneisen parameters are weighted by heat capacity. Those, the thermal pressures and any compliances are at the volume of 0 K with zero-point motion, and the mean coefficient is the thermal pressure over three times the modulus there.", "Wavevectors q are in the reciprocal axes of the conventional cell.", "The remaining notes are on the crystal's structure and ground state.", "The gap in r²SCAN is typically 20 to 30% too narrow, by our tests."], "structure": {"cell": {"a": 5.738, "b": 8.539, "c": 9.095}, "sites": [["Al", "4a", 0, 0.0619, 0], ["Al", "4a", 0, 0.3986, 0.0804], ["Al", "8b", 0.2288, 0.3359, 0.7904], ["C", "4a", 0, 0.1952, 0.1747], ["O", "4a", 0, 0.1952, 0.8448], ["O", "4a", 0, 0.4418, 0.7008], ["O", "8b", 0.2449, 0.0652, 0.4661]], "relaxed_in": "r²SCAN", "starting_structure": "a measured one from the Crystallography Open Database"}, "values": {"mean_linear_expansion_at_300_K_1e-6_per_K": 1.9, "expansion_by_axis_at_300_K_1e-6_per_K": {"a": 2.9, "b": 0.9, "c": 1.9}, "thermal_pressure_by_axis_at_300_K_MPa_per_K": {"a": 1.1, "b": 0.59, "c": 0.77}, "compliances_at_0_K_per_TPa": {"S11": 4.38, "S22": 7.65, "S33": 6.09, "S12": -1.76, "S13": -1.29, "S23": -2.21}, "mean_linear_expansion_by_temperature_1e-6_per_K": {"100 K": -0.3, "200 K": 0.6, "300 K": 1.9, "400 K": 2.8, "500 K": 3.4, "700 K": 4.0, "1000 K": 4.4, "1300 K": 4.5}, "mean_linear_expansion_from_300_to_1000_K_1e-6_per_K": 3.7, "fully_quasi_harmonic_expansion_at_300_K_1e-6_per_K": 1.9, "mean_gruneisen_parameter_at_300_K": 0.35, "mean_frequency_by_third_of_the_modes_cm-1": {"lowest": 234, "middle": 490, "highest": 766}, "gruneisen_parameter_by_third_of_the_modes": {"lowest": -0.2, "middle": 0.7, "highest": 1.2}, "part_of_mean_expansion_by_third_of_the_modes_1e-6_per_K": {"lowest": -0.5, "middle": 1.2, "highest": 1.3}, "thermal_pressure_at_300_K_MPa_per_K": 0.75, "zero_point_swelling_percent_of_volume": 0.76, "volume_at_300_K_Å3_per_atom": 12.48, "density_at_300_K_g_per_cm3": 2.72, "static_bulk_modulus_GPa": 134, "bulk_modulus_at_0_K_GPa": 132, "bulk_modulus_at_300_K_GPa": 131, "heat_capacity_at_constant_pressure_at_300_K_J_per_K_mol_atoms": 15.8, "specific_heat_at_300_K_J_per_g_K": 0.776, "calculated_wavevectors": [{"at": "q = (1/4, 1/4, 1/4)", "percent_of_zone": 50.0, "modes_as_cm-1_and_gruneisen_parameter": [[91, -0.5], [102, -0.4], [147, -0.7], [164, -0.1], [176, 0.27], [200, -0.72], [202, -0.57], [213, -0.24], [223, -0.4], [239, -0.23], [261, 0.01], [262, -0.03], [284, -0.19], [292, 0.09], [303, 0.06], [323, 0.11], [329, 0.28], [342, 0.15], [361, 0.22], [368, 0.12], [376, 0.1], [387, 0.17], [418, 0.39], [437, 0.5], [462, 0.72], [485, 0.85], [493, 0.9], [507, 0.75], [519, 0.77], [527, 0.77], [542, 0.72], [549, 0.77], [572, 0.91], [579, 0.87], [616, 1.34], [635, 1.4], [650, 1.22], [660, 1.27], [682, 1.11], [693, 1.31], [697, 1.37], [704, 1.39], [707, 1.38], [711, 1.32], [737, 1.27], [751, 1.15], [777, 1.15], [793, 1.09], [819, 1.24], [838, 1.25], [863, 1.19], [880, 1.12], [903, 1.06], [926, 1.04]]}, {"at": "q = (1/4, 3/4, 1/4)", "percent_of_zone": 50.0, "modes_as_cm-1_and_gruneisen_parameter": [[139, -0.8], [158, -0.3], [164, -0.8], [181, -0.39], [187, -0.93], [201, -0.24], [214, -0.4], [219, -0.27], [237, -0.2], [246, -0.04], [254, -0.06], [265, 0.0], [273, 0.08], [283, 0.03], [295, -0.08], [304, 0.07], [315, -0.1], [325, 0.1], [345, 0.1], [357, 0.21], [366, 0.18], [383, 0.44], [410, 0.41], [439, 0.58], [459, 0.76], [471, 0.92], [492, 0.7], [509, 0.79], [526, 0.89], [536, 0.8], [553, 0.84], [557, 0.86], [574, 0.82], [585, 0.9], [617, 1.27], [633, 1.4], [649, 1.3], [655, 1.37], [680, 1.11], [693, 1.35], [700, 1.34], [707, 1.39], [710, 1.25], [715, 1.25], [740, 1.19], [754, 1.17], [777, 1.15], [801, 1.13], [819, 1.21], [828, 1.19], [849, 1.28], [867, 1.21], [902, 1.04], [921, 0.99]]}]}, "measured": ["Measured: volume 12.46 Å³/atom (diffraction)."], "ground_state": {"method": "r²SCAN", "program": "dft", "energy_above_hull_meV_per_atom": 0, "magnetic_order": "none"}, "notes_on_the_results": {"notes": ["As a check, a set that samples the zone more coarsely (3 special wavevectors, in supercells of up to 36 atoms) gives a mean coefficient of 1.9 × 10⁻⁶/K and a mean Grüneisen parameter of 0.35. Along an axis the two sets' coefficients differ by up to 0.3 × 10⁻⁶/K. Both sets were chosen by the learned potentials PET-OMAD and PET-MAD, which give 0.0 and 1.9 × 10⁻⁶/K for the mean coefficient, on structures that the potentials relaxed and DFT didn't.", "In the coarser set of wavevectors, the Grüneisen parameters of the groups of modes differ by up to 0.03, and their mean frequencies by up to 1%.", "Modes with a negative Grüneisen parameter, which stiffen as the crystal swells, take 0.6 × 10⁻⁶/K from the mean coefficient, which is 25% of what the rest adds. In the coarser set that share is 29%. They lie at 180 cm⁻¹ on average, with 48% of their kinetic energy on Al.", "In DFT the crystal has no imaginary mode at the wavevectors that were calculated for these numbers, near the volume that zero-point motion gives it. It is stable throughout the zone in the learned potentials PET-OMAD, PET-MAD and PET-OMat, on structures that the potentials relaxed and DFT didn't.", "A separate calculation of its harmonic spectrum, by frozen waves, found no imaginary mode at its own wavevectors."]}, "run_times": {"this_property": ["The learned potential PET-OMAD, relaxation, and quasi-harmonic phonons in supercells (18-atom unit cell): 3.4 min on 4 vCPUs (AMD EPYC).", "The learned potential PET-MAD, relaxation, and quasi-harmonic phonons in supercells (18-atom unit cell): 4.8 min on 4 vCPUs (AMD EPYC).", "The learned potential PET-OMat, relaxation, and quasi-harmonic phonons in supercells (18-atom unit cell): 3.4 min on 4 vCPUs (AMD EPYC).", "r²SCAN single point, 46 runs (18 atoms, 108 k-points): 9 to 21 s each on 4 vCPUs (AMD EPYC), summing to 11 min.", "r²SCAN single point, 1002 runs: from 9 s (36 atoms, 30 k-points) to 57 s (72 atoms, 18 k-points) on 16 vCPUs, summing to 5.6 h.", "Together these used 91 vCPU-hours."]}}